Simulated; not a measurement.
{"formula": "NiAu7Zn4", "space_group": "P-1", "property": "Bader charges", "method": {"name": "r²SCAN, with Bader's analysis of the density", "program": "our DFT code", "known_error": "In our tests on over 100 crystals, our DFT code's and VASP's mean charges of an element differed by 0.01 e in the median, and by about 0.3 e at most, in perchlorates, where our DFT code's match a calculation with all the electrons."}, "notes": ["Sites are numbered by element in the order of the structure's list, and are given only where an element's atoms differ by 0.05 e or more.", "A Bader charge is not an oxidation state: in a salt it's usually smaller, and in an alloy it also counts how the atoms share the space.", "Our own script averages the atoms' charges, and gives any maximum of the density on a bond between two like atoms of a non-metal or metalloid to those atoms.", "Electrons between the atoms, as in an electride, count as an atom's unless the density has a maximum there.", "The values leave out spin–orbit coupling."], "values": {"mean_charges_e": {"Ni": 0.18, "Au": -0.38, "Zn": 0.63}, "charges_of_unlike_sites_e": {"Au1": -0.33, "Au2": -0.48, "Au3": -0.42, "Au4": -0.28}, "mean_basin_volumes_Å3": {"Ni": 11.6, "Au": 19.2, "Zn": 11.7}}, "structure": {"cell": {"a": 5.118, "b": 5.506, "c": 7.657, "alpha": 70.76, "beta": 71.34, "gamma": 82.84}, "sites": [["Ni", "1a", 0, 0, 0], ["Au", "1c", 0, 0.5, 0], ["Au", "2i", 0.1068, 0.867, 0.3292], ["Au", "2i", 0.3507, 0.7748, 0.6281], ["Au", "2i", 0.4859, 0.768, 0.9688], ["Zn", "2i", 0.1647, 0.395, 0.3175], ["Zn", "2i", 0.3492, 0.2636, 0.7157]], "relaxed_in": "r²SCAN", "starting_structure": "a calculated one from the Alexandria database"}, "ground_state": {"method": "r²SCAN", "program": "our DFT code", "energy_above_hull_meV_per_atom": 54, "magnetic_order": "none"}, "run_times": {"this_property": ["Our DFT code, r²SCAN single point with Bader charges (12 atoms, 480 k-points): 59 s on 16 vCPUs (Intel Xeon)."]}}